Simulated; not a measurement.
{"formula": "C6H6N2O4", "space_group": "Pc", "property": "orbital make-up of the electronic states", "method": {"name": "r²SCAN+rVV10, with Löwdin's projections of the states", "program": "our DFT code", "known_error": "In our tests on 61 crystals, our DFT code and VASP agreed within 0.05 eV on a centre and 1 point on a share nine times in ten, but another choice of orbitals often changes a share by 10 to 60% of itself, and typically moves a centre by 0.1 eV, or by 0.3 for an early metal's d and 0.7 for a metal's p."}, "notes": ["Our DFT code projects the states on free atoms' orbitals, made orthogonal by Löwdin's method, and our own script averages over energy, so counts and shares are approximate.", "A shell's centre is the mean energy of the middle 80% of its filled states, over all its element's atoms, and its marks are the means around their 10% and 90% points. Its count includes its share of the bonds, so a formally empty shell has one too.", "Energies are from the valence-band top, and states are counted down to −12 eV. A shell may have gaps between its marks, so its centre is a mean and needn't be a level. Weight in a distant band can pull a mark far out, and the centre too.", "The shares of the highest filled and the lowest empty state are means over any states that are degenerate with them. Those within 0.3 eV can differ, since a flatter band nearby can outweigh that state.", "The rest of the states lies in shells that aren't named, such as most elements' outer s, or in no orbital, as between the atoms.", "The remaining notes are on the crystal's structure and ground state.", "In a crystal of molecules, the gap in r²SCAN+rVV10 was typically 35 to 45% narrower than by G₀W₀ in our tests."], "caution": "Some of these results are doubtful; see the notes after them.", "values": {"filled_shells": {"C 2p": {"electrons_per_atom": 2.3, "centre_eV": -5.73, "lower_mark_eV": -9.8, "upper_mark_eV": -1.8}, "H 1s": {"electrons_per_atom": 0.6, "centre_eV": -6.29, "lower_mark_eV": -10.2, "upper_mark_eV": -3.7}, "O 2p": {"electrons_per_atom": 4.7, "centre_eV": -3.45, "lower_mark_eV": -7.6, "upper_mark_eV": -0.9}, "N 2p": {"electrons_per_atom": 3.6, "centre_eV": -5.99, "lower_mark_eV": -11.4, "upper_mark_eV": -0.9}}, "shares_within_0.3_eV_of_the_valence_band_top_percent": {"C 2p": 42, "O 2p": 32, "N 2p": 22, "H 1s": 1, "the rest": 2}, "shares_within_0.3_eV_of_the_conduction_band_bottom_percent": {"C 2p": 66, "N 2p": 16, "O 2p": 12, "H 1s": 1, "the rest": 5}, "shares_of_the_highest_filled_state_percent": {"C 2p": 43, "O 2p": 29, "N 2p": 25, "H 1s": 1, "the rest": 2}, "shares_of_the_lowest_empty_state_percent": {"C 2p": 64, "N 2p": 15, "O 2p": 14, "H 1s": 1, "the rest": 5}}, "structure": {"cell": {"a": 5.037, "b": 4.461, "c": 14.719, "beta": 106.22}, "sites": [["C", "2a", 0, 0.0104, 0], ["C", "2a", 0.1153, 0.0529, 0.8521], ["C", "2a", 0.2639, 0.1248, 0.0685], ["C", "2a", 0.6927, 0.4801, 0.7884], ["C", "2a", 0.742, 0.3508, 0.8747], ["C", "2a", 0.8556, 0.3917, 0.7279], ["H", "2a", 0.0219, 0.2316, 0.496], ["H", "2a", 0.1778, 0.1196, 0.7215], ["H", "2a", 0.5565, 0.4166, 0.0892], ["H", "2a", 0.5331, 0.3529, 0.2654], ["H", "2a", 0.6218, 0.4076, 0.9229], ["H", "2a", 0.8271, 0.0567, 0.0289], ["O", "2a", 0.3028, 0.1273, 0.381], ["O", "2a", 0.361, 0.0032, 0.1451], ["O", "2a", 0.3744, 0.3565, 0.039], ["O", "2a", 0.8322, 0.4864, 0.646], ["N", "2a", 0.0577, 0.1838, 0.7646], ["N", "2a", 0.9434, 0.1412, 0.9063]], "relaxed_in": "r²SCAN+rVV10", "starting_structure": "a measured one from the Crystallography Open Database"}, "ground_state": {"method": "r²SCAN+rVV10", "program": "our DFT code", "energy_above_hull_meV_per_atom": 148, "magnetic_order": "none"}, "notes_on_the_results": {"notes": ["What a shell has below the lowest energy that is counted, as in the 2s bands of N, O and F, is left out, so its count can be short. That limit may run through a band here, so the marks and centres of H 1s and N 2p may depend on it.", "The remaining notes are on the crystal's structure and ground state.", "Its volume ends 6% smaller than in the measured structure from which it began. The calculation leaves out thermal and zero-point expansion."]}, "run_times": {"this_property": ["Our DFT code, r²SCAN+rVV10 single point with density of states (36 atoms, 90 k-points, 572-point k-mesh for the density of states): 68 s on 16 vCPUs (AMD EPYC)."]}}